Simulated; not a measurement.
{"formula": "Ba3Sc2TaO9", "space_group": "P-3m1", "property": "surface energy and work function", "of": {"face": "(0 1 -1 1)", "terminations": ["Ba3O3, with Sc2TaO6 at 2.07 Å beneath it as cut", "Sc2TaO6, with Ba3O3 at 2.07 Å beneath it as cut"]}, "method": {"name": "r²SCAN on a slab", "program": "dft", "known_error": "In our r²SCAN tests on four faces of Fe and Ni, work functions were 0.25 to 1.0 eV too low, and Fe's mean surface energy matched measurement; other magnets' are untested."}, "notes": ["The slab was started in the crystal's magnetic order, and no other was tried at the face.", "The surface stress is rough: in our test on one face of a metal, it went from 0.8 to 1.9 N/m with the mesh and the thickness.", "The cut breaks 23.3 Ba–O (2.91 to 2.95 Å), 3.9 Sc–O (2.08 to 2.14 Å) and 1.9 Ta–O (1.99 Å) bonds per nm², for the two new faces together.", "The slab's two sides differ, so its energy and stress are their means, and any pair of numbers is in the order of the terminations.", "The slab is bare and stoichiometric. A learned potential (PET-OMat) chose its cut and starting positions, from which r²SCAN relaxed it, with its middle held. A reconstruction may have been missed, and no other thickness was tried.", "The values leave out spin–orbit coupling.", "The remaining notes are on the crystal's structure and ground state.", "r²SCAN can give a metal moments that are too large, or that the real one lacks, and can choose the wrong order."], "caution": "The crystal's structure or ground state is in some doubt; see the notes after the results.", "structure": {"cell": {"a": 5.843, "c": 7.201}, "sites": [["Ba", "1a", 0, 0, 0], ["Ba", "2d", "1/3", "2/3", 0.3292], ["Sc", "2d", "1/3", "2/3", 0.8308], ["Ta", "1b", 0, 0, 0.5], ["O", "3e", 0.5, 0, 0], ["O", "6i", 0.1612, 0.8388, 0.6593]], "relaxed_in": "r²SCAN", "starting_structure": "a calculated one from the Alexandria database", "slab": {"atoms": 45, "thickness_A": 12.4, "surface_cell": {"a": 5.84, "b": 9.27, "gamma": 108.4}}}, "values": {"mean_surface_energy_J_per_m2": 1.08, "work_function_eV": [3.76, 5.88], "mean_tensile_surface_stress_averaged_over_directions_N_per_m": 2.0, "outer_atoms_move_out_from_slab_middle_A": [{"O": 0.02, "Ba": -0.17}, {"O": 0.02, "Sc": -0.07, "Ta": -0.15}]}, "ground_state": {"method": "r²SCAN", "program": "dft", "energy_above_hull_meV_per_atom": 31, "magnetic_order": "ferromagnetic", "kind_of_order_is_decided_in_this_method": false}, "notes_on_the_results": {"notes": ["The remaining notes are on the crystal's structure and ground state.", "The magnetic order is undecided, since the lowest states are too close to rank with confidence.", "The ground state's Fermi level lies about 0.2 eV below a gap of about 3.7 eV, with 1 hole between them for every 15 atoms. The crystal's carriers and moments are those of holes in its anions' p bands. A functional without exact exchange spreads such holes too far, and so can a hybrid on the same symmetric structure. A real crystal would probably trap them, on single anions or in bonds between two, and not be a magnetic metal."]}, "run_times": {"this_property": ["The learned potential PET-OMat, first guess at the structure, which DFT may not use (15 atoms): 9 s on 4 vCPUs (AMD EPYC).", "The learned potential PET-OMat, screening and relaxations of candidate slabs, 3 runs (at most 96 atoms): from 92 s (1 face) to 4.2 min (12 faces) on 16 vCPUs (AMD EPYC), summing to 8.0 min.", "r²SCAN relaxation in a fixed cell, 6 runs (spin-polarised, cell with vacuum): from 2.1 min (30 atoms, 49 k-points, 10 steps) to 27 min (90 atoms, 20 k-points, 11 steps) on 16 vCPUs (Intel Xeon), summing to 62 min.", "r²SCAN single point, 11 runs (spin-polarised): from 24 s (15 atoms, 900 k-points) to 16 min (90 atoms, 40 k-points, cell with vacuum) on 16 vCPUs (Intel Xeon), summing to 53 min.", "Together these used 33 vCPU-hours.", "These runs were for 6 cuts of its faces together."]}}